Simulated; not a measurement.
{"formula": "Ag2HgSnTe2S2", "space_group": "C2", "property": "refractive index and optical absorption", "method": {"name": "r²SCAN+rVV10 by independent particles, moved to HSE06's gap, without excitons, local fields, phonons or spin–orbit coupling", "program": "dft", "known_error": "In our tests on 54 crystals with direct gaps over 1.2 eV, it missed the refractive index measured below the gap by 3% on average, while Abbe numbers were about a quarter too high, and absorption near the edge was often only half the measured."}, "notes": ["The onsets share the error of HSE06's gap. In our tests on 80 compounds of Cu or Ag, HSE06 missed the measured gap by 0.35 eV on average, and was usually too narrow.", "The remaining notes are on the crystal's structure and ground state.", "The ground state's two gaps alone don't show whether spin–orbit coupling has inverted the bands.", "r²SCAN+rVV10 puts Cu's and Ag's filled d levels too high, so such a compound's gap is typically 0.6 to 1.1 eV too narrow, and can close."], "caution": "Some of these results are doubtful; see the notes after them.", "values": {"refractive_index_at_long_wavelengths": 3.16, "electronic_permittivity": 9.98, "refractive_index_at_589_nm": 3.26, "refractive_index_at_589_nm_by_polarisation": {"along b": 3.01, "at 6° from c": 2.96, "nearly perpendicular to the bc plane": 3.75}, "birefringence_at_long_wavelengths": 0.179, "birefringence_at_589_nm": 0.792, "abbe_number": null, "onset_of_direct_absorption_at_1_per_μm_eV": 0.67, "onset_above_band_gap_eV": 0.02, "onset_of_direct_absorption_at_10_per_μm_eV": 1.72, "direct_absorption_at_589_nm_per_μm": 17, "efficiency_of_an_ideal_solar_cell_0.5_μm_thick_by_direct_absorption_percent": 20.8}, "structure": {"cell": {"a": 13.695, "b": 6.025, "c": 6.037, "beta": 115.1}, "sites": [["Ag", "4c", 0.247, 0, 0.3164], ["Hg", "2a", 0, 0.5451, 0], ["Sn", "2b", 0, 0.0584, 0.5], ["Te", "4c", 0.1405, 0.7852, 0.8666], ["S", "4c", 0.1143, 0.2687, 0.3588]], "relaxed_in": "r²SCAN+rVV10", "starting_structure": "a calculated one from the Open Quantum Materials Database"}, "ground_state": {"method": "r²SCAN+rVV10", "program": "dft", "energy_above_hull_meV_per_atom": 59, "magnetic_order": "none"}, "notes_on_the_results": {"notes": ["Every transition is moved up by 0.40 eV, which makes the least direct gap 0.65 eV, as in HSE06. That is also its band gap.", "The transition across r²SCAN+rVV10's least direct gap, at Γ, is allowed: its Kane energy 2|p|²/m is 3.12 eV, as a mean over polarisations. That is summed over the 2 transitions within about 0.03 eV of the lowest.", "Some polarisation reaches 1 per μm at 0.65 eV, and at 0.89 eV all of them do, a spread of 0.23 eV. The first polarisation lies along b and the last at 9° from a, 90° apart.", "Up to 8 eV, the mean ε₂, smoothed, has a peak of 9.1 at 4.2 eV.", "Light of 589 nm lies above the direct gap, so the index there is the real part of a complex one, which we haven't tested and which can change fast with the wavelength. The mean index doesn't rise from 656 nm to 486, where it is 3.28 and 3.01, so it has no Abbe number.", "Sunlight (AM1.5G) offers 61.1 mA/cm² above the band gap of 0.65 eV, of which a film 500 nm thick on a mirror, with no reflection at its front, absorbs 59.6. With only the radiative loss of a perfect absorber with that gap, a film's efficiency would be 20.8%. That is as uncertain as the absorption near the edge.", "The shift exceeds the gap that it corrects, so the strength of the absorption near the edge is uncertain. If p, d or f levels of Hg and Te form a band edge, spin–orbit coupling mixes them, which can shrink the spread between polarisations.", "Spin–orbit coupling, which is left out, narrows the least direct gap by 0.09 eV, and may move the onsets by as much."]}, "run_times": {"this_property": ["HSE06 single point with band energies, 2 runs (8 atoms, 75 k-points): 37 s (bands at 5 k-points) and 39 s (bands at 2 k-points) on 16 vCPUs (AMD EPYC).", "HSE06 single point (8 atoms, 75 k-points): 79 s on 16 vCPUs (AMD EPYC).", "r²SCAN+rVV10 single point with independent-particle optics, 2 runs (8 atoms, 128 k-points): 36 s (1 k-point for the optics, 11 empty bands) and 14 min (41 empty bands) on 4 vCPUs (AMD EPYC).", "Together these used 99 vCPU-minutes."]}}